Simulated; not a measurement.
{"formula": "Gd2HfO5", "space_group": "Cmcm", "property": "altermagnetism and spin splitting", "method": {"name": "r²SCAN", "program": "dft", "known_error": "Its classing of a given order agreed with a second analysis for all 137 antiferromagnets in our tests, so it is as sure as the calculated order and structure."}, "notes": ["The values leave out spin–orbit coupling.", "The remaining notes are on the crystal's structure and ground state.", "The gap in r²SCAN is typically 20 to 30% too narrow, by our tests.", "r²SCAN can choose the wrong magnetic order, or give one to a crystal that really has none."], "caution": "The crystal's structure or ground state is in some doubt; see the notes after the results.", "values": {"is_altermagnet": false, "largest_spin_moment_within_a_sphere_μB": 6.83, "best_other_order_less_best_altermagnet_meV_per_magnetic_atom": -3.5}, "structure": {"cell": {"a": 4.117, "b": 11.4, "c": 10.922}, "sites": [["Gd", "8f", 0, 0.1392, 0.0676], ["Hf", "4c", 0, 0.8252, 0.25], ["O", "4c", 0, 0.2706, 0.25], ["O", "8f", 0, 0.0491, 0.6195], ["O", "8f", 0, 0.288, 0.5901]], "relaxed_in": "r²SCAN", "starting_structure": "a calculated one from the Materials Project"}, "ground_state": {"method": "r²SCAN", "program": "dft", "energy_above_hull_meV_per_atom": 55, "magnetic_order": "antiferromagnetic"}, "notes_on_the_results": {"notes": ["In the calculated order, spins are opposed in all of the Gd–Gd pairs at 3.50 Å and in all at 3.58 Å. The real crystal's pattern can be another.", "It isn't an altermagnet, since an inversion takes one spin's atoms to the other's, which makes the two spins' bands the same at every k-point. Of the orders that were searched, the best altermagnet lies 3.5 meV per Gd higher. That compares the best order of each sort on the structure and k-points of the search's rougher runs, and so leaves out what each gains by relaxing.", "The remaining notes are on the crystal's structure and ground state.", "Another structure of this formula, one from the Materials Project in space group Pnma, lies 6 meV per atom below the crystal."]}}